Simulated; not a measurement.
{"formula": "K3Sc2NpTe6", "space_group": "C2/m", "property": "altermagnetism and spin splitting", "method": {"name": "r²SCAN+rVV10", "program": "dft", "known_error": "Its classing of a given order agreed with a second analysis for all 137 antiferromagnets in our tests, so it is as sure as the calculated order and structure."}, "notes": ["These values belong to the calculated collinear order, which may well not be the real one, and another order would have others.", "The values leave out spin–orbit coupling.", "The remaining notes are on the crystal's structure and ground state.", "A partly filled 5f shell has several states in r²SCAN, and a calculation can end in one that is up to 0.1 eV per atom above the lowest, with another gap and another ranking of the magnetic orders.", "The moments on neptunium are the spins alone, without the orbital moment, which opposes the spin and is usually as large or larger. The real moments on neptunium, and their order, may be quite different, or they may vanish.", "The ground state's band edges weren't searched for again with spin–orbit coupling, so its gap with that may be too wide. The ground state's two gaps alone don't show whether spin–orbit coupling has inverted the bands.", "With moments on an open 5f shell, the gap in r²SCAN+rVV10 was typically one to two thirds of HSE06's in our tests, both without spin–orbit coupling, which may narrow them.", "With spin–orbit coupling a gap in r²SCAN+rVV10 is usually too narrow, unless the bands are inverted, so it needn't be nearer the real one than the gap without.", "r²SCAN+rVV10 can choose the wrong magnetic order, or give one to a crystal that really has none."], "caution": "The crystal's structure or ground state is in some doubt; see the notes after the results.", "structure": {"cell": {"a": 7.586, "b": 13.162, "c": 8.472, "beta": 107.51}, "sites": [["K", "2a", 0, 0, 0], ["K", "4g", 0, 0.3391, 0], ["Sc", "4h", 0, 0.1677, 0.5], ["Np", "2d", 0, 0.5, 0.5], ["Te", "4i", 0.2172, 0, 0.7041], ["Te", "8j", 0.2442, 0.3245, 0.7062]], "relaxed_in": "r²SCAN+rVV10", "starting_structure": "a calculated one from the Alexandria database"}, "values": {"is_altermagnet": false, "largest_spin_moment_within_a_sphere_μB": 3.82}, "ground_state": {"method": "r²SCAN+rVV10", "program": "dft", "energy_above_hull_meV_per_atom": 0, "magnetic_order": "antiferromagnetic"}, "notes_on_the_results": {"notes": ["In the calculated order, spins are opposed in 2/3 of the Np–Np pairs at 7.59 Å and in all at 8.47 Å. The real crystal's pattern can be another.", "It isn't an altermagnet, since a translation takes one spin's atoms to the other's, which makes the two spins' bands the same at every k-point. None of the orders that were searched is one.", "The remaining notes are on the crystal's structure and ground state.", "In its magnetic order, a distortion strains the crystal by up to 0.2%, which is averaged out in the structure that is given."]}}